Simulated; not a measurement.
{"formula": "MgScS2", "space_group": "R-3m", "property": "plasma frequency and Fermi velocity", "method": {"name": "r²SCAN", "program": "The DFT code and BoltzTraP2 26.3.1", "known_error": "In our tests on 28 metals, its plasma frequencies missed the measured ones by 13% in the median and were mostly too high, most of all in the magnets Fe and FeSn, at 1.7 and 2.6 times the measured."}, "notes": ["BoltzTraP2 interpolated the bands from 290 irreducible k-points. The sums over the Fermi surface are at 300 K, without spin–orbit coupling. The plasma frequency is Drude's, unscreened. All electrons are taken to have one mean free path λ, which isn't calculated. Correlations that make electrons heavier are left out."], "values": {"plasma_frequency_eV": 4.01, "rms_fermi_velocity_1e5_m_per_s": 5.06, "resistivity_times_mean_free_path_1e-16_ohm_m2": 16.0, "lowest_plasma_frequency_eV": 2.68, "highest_plasma_frequency_eV": 4.53, "resistivity_times_mean_free_path_along_best_axis_1e-16_ohm_m2": 12.6, "resistivity_times_mean_free_path_along_worst_axis_1e-16_ohm_m2": 35.2}, "structure": {"cell": {"a": 3.639, "c": 18.508}, "sites": [["Mg", "3a", 0, 0, 0], ["Sc", "3b", 0, 0, 0.5], ["S", "6c", 0, 0, 0.2523]], "relaxed_in": "r²SCAN", "starting_structure": "a calculated one from the Alexandria database"}, "ground_state": {"method": "r²SCAN", "program": "dft", "energy_above_hull_meV_per_atom": 91, "magnetic_order": "none"}, "notes_on_the_results": {"notes": ["The plasma frequency is 4.53 eV in the ab plane and 2.68 along c, with a root mean square of 4.01. On their own k-mesh, these sums have 0.42 states per eV and atom at the Fermi level.", "The resistivity times λ is 12.6 × 10⁻¹⁶ Ω m² in the ab plane and 35.2 along c, with a harmonic mean of 16.0."]}, "run_times": {"this_property": ["r²SCAN single point with band energies, 3 runs (4 atoms, 784 k-points): from 10 s (bands at 132 k-points) to 13 s (bands at 320 k-points) on 4 vCPUs (Intel Xeon), summing to 34 s.", "BoltzTraP2, band interpolation and Boltzmann transport, 2 runs (4 atoms, 2 bands): 4 s (132 irreducible k-points) and 4 s (290 irreducible k-points) on 4 vCPUs (Intel Xeon).", "Together these used 2.8 vCPU-minutes."]}}